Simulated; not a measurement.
{"material": "Fm-3m TaC(100) on P6/mmm TaB₂(10-12)", "family": "joints between two conductors", "design": {"substrate": "TaB2", "film": "TaC", "fit": 1}, "method": "One abrupt interface between two stoichiometric slabs in vacuum, at 0 K, with the film strained to the substrate. Indices are on the axes of each space group's standard setting. Each crystal was relaxed beforehand in r²SCAN+rVV10 in VASP. The learned potential PET-MAD ranked its faces and endings, and with D3 chose the arrangement, and but for magnetic metals and some other magnets set the film's thinning and inner displacements and each slab's far face, which DFT holds as they are. r²SCAN+rVV10 in our DFT code (PAW, 480 eV, dipole correction) relaxed up to 6 Å on each side of the interface, and the same atoms of each slab alone, for up to three pairs of endings. The values are those of the pair with the highest work of separation less the cost of its two cuts, which is the potential's less what the bare slabs gain in DFT.", "check_against_measurements": {"summary": "The works were compared with published values for 30 pairs. The 6 pairs of solid elements, whose values rest on estimated surface energies, were 0.27 J/m² off (root mean square), but the 24 of a metal on a carbide, nitride or boride, mostly measured as liquid drops and then raised by 28% (the median by which the solid metals' calculated surface energies exceed their liquids' measured surface tensions), were 1.3 J/m² too high on average, and their differences hardly beat predicting none (1.15 against 1.26 J/m²). The work functions of 41 faces, nearly all of elements, were 0.31 eV off, and 0.11 eV too low on average. Works between other compounds, and the distance, are unchecked. About a fifth of the library was added after this comparison: most of its magnets, ordered alloys and semimetals, every crystal of over 24 atoms, and those with Pr, Nd or a noble gas.", "properties": {"work of separation": {"bar": "missed, with an error in a change of 1.18 J/m², against a bar of 0.45 and 1.44 for predicting no change", "least_change_taken_as_resolved": "1.45 J/m²"}, "contact potential": {"bar": "missed, with an error in a change of 0.41 eV, against a bar of 0.30 and 0.82 for predicting no change", "least_change_taken_as_resolved": "0.45 eV"}}}, "warnings": ["Nothing tests how far the two crystals would react in time, or whether this interface could be grown. Other faces, endings or oxygen contents can give very different values."], "substrate": {"formula": "TaB2", "space_group": "P6/mmm", "lattice_lengths_A": [3.082, 3.082, 3.31], "face": "(10-12)", "cells_in_the_ending": 1, "outer_planes_before_relaxing": "Ta, B at 0.5 Å, B at 0.9 Å, Ta at 1.4 Å", "on_the_relaxed_bare_face": "each element's outermost atom lies at a depth of 0.0 Å for Ta and 0.0 Å for B", "bare_work_function_eV": 4.14}, "film": {"formula": "TaC", "space_group": "Fm-3m", "lattice_lengths_A": [4.455, 4.455, 4.455], "face": "(100)", "cells_in_the_ending": 1, "outer_planes_before_relaxing": "TaC, TaC at 2.2 Å", "on_the_relaxed_bare_face": "each element's outermost atom lies at a depth of 0.0 Å for C and 0.2 Å for Ta", "note": "The lattice lengths are the unstrained crystal's, and the bare levels the strained film's.", "bare_work_function_eV": 3.64}, "fit": "2 cells of TaC(100) on 1 of TaB₂(10-12), with [011] along [1-210], in 19.4 Å² and 48 atoms; the film is strained by −0.3% and −2.2% in the plane and +0.5% along its normal", "values": {"work_of_separation_J_per_m2": 3.52, "shortest_distance_across_A": 2.13, "contact_potential_eV": -0.5}, "standard_errors": {}, "definitions": {"work_of_separation_J_per_m2": "The energy to part the interface into two relaxed slabs, with the film still strained.", "shortest_distance_across_A": "The shortest distance between an atom of the substrate and one of the film.", "contact_potential_eV": "The film's work function less the substrate's, on the bare faces that join."}, "search": ["the learned potential PET-MAD, with D3's dispersion, relaxed 32 placings of 2 pairs of endings, and has a work of separation of 3.57 J/m² for this one", "TaB₂ ends, before relaxing and in one cell of its face, in Ta, B at 0.5 Å, B at 0.9 Å, Ta at 1.4 Å", "TaC ends, before relaxing and in one cell of its face, in TaC, TaC at 2.2 Å"], "other_endings": ["in the same DFT with TaB₂ ending in B, B at 0.5 Å, Ta at 0.9 Å, B at 1.4 Å, which ranks 1.04 J/m² behind: contact potential −1.35 eV and work of separation 2.55 J/m², with a bare work function of 4.99 eV for TaB₂ and C–B nearest across (its joined cell's furthest atom, of C, moved 1.04 Å)"], "bonding": "shortest distance across 2.13 Å (C–Ta, the film's atom first); contacts within 1.17 times their covalent radii and 0.7 Å of both atoms' shortest: C–Ta 5.2 per nm² at 2.13 Å, Ta–B 15.5 per nm² at 2.53–2.66 Å, Ta–Ta 5.2 per nm² at 3.61 Å", "structure": {"cell_A": [[3.082, 0.0, 0.0], [0.0, 6.281, 0.0], [0.0, 0.0, 38.4]], "symbols": "B B Ta B B Ta B B Ta B B Ta B B Ta B B Ta B B Ta B B Ta Ta C Ta C Ta C Ta C Ta C Ta C Ta C Ta C Ta C Ta C Ta C Ta C", "substrate_atoms": 24, "positions_from_the_learned_potential_A": [[0.0, 4.45, 7.36], [1.54, 5.24, 7.61], [1.54, 2.97, 8.19], [1.54, 0.52, 8.41], [0.0, 1.27, 8.86], [0.0, 5.21, 9.54], [0.0, 2.79, 9.97], [1.54, 3.58, 10.44], [1.54, 1.2, 10.87], [1.54, 5.12, 11.37], [0.0, 5.88, 11.83], [3.08, 3.49, 12.28], [3.08, 1.1, 12.76], [1.54, 1.85, 13.23], [1.54, 5.74, 13.69], [1.54, 3.36, 14.17], [3.08, 4.12, 14.63], [3.08, 1.75, 15.11], [3.08, 5.64, 15.52], [1.54, 0.14, 15.97], [1.54, 4.04, 16.48], [1.54, 1.72, 17.06], [3.08, 2.43, 17.43], [3.08, 0.11, 17.71], [0.0, 3.45, 30.81], [1.54, 1.88, 31.04], [1.54, 5.01, 28.66], [3.08, 3.44, 28.74], [3.08, 3.44, 26.49], [1.54, 5.01, 26.49], [1.54, 5.02, 24.24], [3.08, 3.45, 24.27], [3.08, 3.42, 22.07], [1.54, 5.02, 22.02], [1.54, 4.95, 19.87], [3.08, 3.44, 19.83], [0.0, 0.31, 30.81], [1.54, 5.02, 31.04], [1.54, 1.87, 28.66], [3.08, 0.3, 28.74], [3.08, 0.3, 26.49], [1.54, 1.87, 26.49], [1.54, 1.87, 24.29], [3.08, 0.31, 24.25], [3.08, 0.34, 21.97], [1.54, 1.88, 21.97], [1.54, 1.96, 19.55], [3.08, 0.31, 19.82]], "relaxed_positions_A": [[0.0, 4.45, 7.36], [1.54, 5.24, 7.61], [1.54, 2.97, 8.19], [1.54, 0.52, 8.41], [0.0, 1.27, 8.86], [0.0, 5.21, 9.54], [0.0, 2.79, 9.97], [1.54, 3.58, 10.44], [1.54, 1.2, 10.87], [1.54, 5.12, 11.37], [0.0, 5.88, 11.83], [3.08, 3.49, 12.28], [3.08, 1.11, 12.75], [1.54, 1.86, 13.23], [1.54, 5.75, 13.68], [1.54, 3.38, 14.17], [3.08, 4.12, 14.65], [3.08, 1.74, 15.09], [3.08, 5.65, 15.55], [1.54, 0.14, 15.99], [1.54, 4.03, 16.48], [1.54, 1.74, 17.05], [3.08, 2.46, 17.44], [3.08, 0.15, 17.74], [0.0, 3.55, 30.88], [1.54, 1.98, 31.11], [1.54, 5.12, 28.73], [3.08, 3.55, 28.81], [3.08, 3.55, 26.55], [1.54, 5.12, 26.55], [1.54, 5.13, 24.27], [3.08, 3.55, 24.34], [3.08, 3.53, 22.13], [1.54, 5.13, 22.08], [1.54, 5.02, 19.95], [3.08, 3.53, 19.89], [0.0, 0.41, 30.88], [1.54, 5.12, 31.11], [1.54, 1.98, 28.73], [3.08, 0.41, 28.81], [3.08, 0.41, 26.55], [1.54, 1.98, 26.55], [1.54, 1.99, 24.34], [3.08, 0.42, 24.31], [3.08, 0.43, 22.02], [1.54, 1.98, 22.01], [1.54, 2.04, 19.57], [3.08, 0.39, 19.86]], "largest_force_eV_per_A": 0.059}, "run_times": ["structure search with the learned potential PET-MAD and D3 (48 atoms): 98 s on 16 vCPUs (AMD EPYC).", "r²SCAN+rVV10 relaxation of a slab in our DFT code, 5 runs (24 to 48 atoms): 30 to 162 s each on 16 vCPUs (AMD EPYC).", "r²SCAN+rVV10 single point of a slab in our DFT code, 5 runs (24 to 48 atoms): 12 to 63 s each on 16 vCPUs (AMD EPYC, Intel Xeon)."]}